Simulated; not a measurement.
{"formula": "Zr6NbBi2", "space_group": "P-62m", "property": "Bader charges", "method": {"name": "r²SCAN, with Bader's analysis of the density", "program": "our DFT code", "known_error": "In our tests on over 100 crystals, our DFT code's and VASP's mean charges of an element differed by 0.01 e in the median, and by about 0.3 e at most, in perchlorates, where our DFT code's match a calculation with all the electrons."}, "notes": ["Sites are numbered by element in the order of the structure's list, and are given only where an element's atoms differ by 0.05 e or more.", "A Bader charge is not an oxidation state: in a salt it's usually smaller, and in an alloy it also counts how the atoms share the space.", "Our own script averages the atoms' charges, and gives any maximum of the density on a bond between two like atoms of a non-metal or metalloid to those atoms.", "Electrons between the atoms, as in an electride, count as an atom's unless the density has a maximum there.", "The values leave out spin–orbit coupling."], "values": {"mean_charges_e": {"Zr": 0.88, "Nb": -1.91, "Bi": -1.69}, "charges_of_unlike_sites_e": {"Zr1": 1.0, "Zr2": 0.77}, "mean_basin_volumes_Å3": {"Zr": 19.1, "Nb": 28.1, "Bi": 33.0}}, "structure": {"cell": {"a": 7.958, "c": 3.81}, "sites": [["Zr", "3f", 0.3981, 0, 0], ["Zr", "3g", 0.754, 0, 0.5], ["Nb", "1a", 0, 0, 0], ["Bi", "2d", "1/3", "2/3", 0.5]], "relaxed_in": "r²SCAN", "starting_structure": "a calculated one from the Alexandria database"}, "ground_state": {"method": "r²SCAN", "program": "our DFT code", "energy_above_hull_meV_per_atom": 24, "magnetic_order": "none"}, "run_times": {"this_property": ["Our DFT code, r²SCAN single point with Bader charges (9 atoms, 637 k-points): 28 s on 4 vCPUs (AMD EPYC)."]}}